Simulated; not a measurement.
{"series": "Exchange of hydroxide, oxide or water for C₆H₆O₂, to give Mo(VI) with 1 × catecholate, at a net charge of q", "what_changes": "the net charge q, by protons", "about": "These values are gathered from the members' own records, and the series may have further members that aren't given here. A pair of members is compared in the methods that have both. The methods disagree on it if two put it in opposite orders, each by more than any stated margin, and it's otherwise too close to tell if one is within that margin. Signs are counted likewise. A percentage is null where the mean size is within the margin. Agreement between methods doesn't show that they're right.", "quantities": [{"quantity": "log₁₀ K of exchange, with 12 outer waters", "methods_and_checks": ["Single points in def2-TZVPD and SMD water, with any CCSD(T) in a local approximation (DLPNO) and near its basis limit, on B3LYP-D4's structures and vibrations of the lowest forms that a learned potential proposed, at 25 °C. Any CCSD(T) has ωB97M-V's outer waters. All methods share their arrangements, which scatter by about 6 kJ/mol a solute, so small differences between members may be chance. We found too few measured constants of this sort to check it. As a rough guide, this is the check of our binding constants. Against 553 binding constants that were measured, or follow from measured constants, ωB97M-V's values with 12 outer waters were 2.5 powers of ten off on average (50% of their mean size), with a mean error of +1.8.", "The local approximation can err more for a metal's oxo ions than for other species. On seven such reactions it was within 0.04 eV of canonical CCSD(T) for four, and off by 1.0, 2.2 and 2.3 powers of ten for the rest, the last being for HMnO₄'s pKa with no outer waters, which it puts at −2.0 against the canonical −4.3 (about 50% off)."], "members": [{"member": "q = 0", "note": "[MoO₂(OH)₂(H₂O)] + C₆H₆O₂ ⇌ [MoO₂(C₆H₅O₂)(OH)(H₂O)] + H₂O.", "ωB97M-V": 7.3, "PBE0-D3(BJ)": 7.0, "r²SCAN-D4": 7.4}, {"member": "q = −1", "note": "[MoO₃(OH)]⁻ + C₆H₆O₂ ⇌ [MoO₂(C₆H₄O₂)(OH)(H₂O)]⁻.", "ωB97M-V": 0.1, "PBE0-D3(BJ)": -2.0, "r²SCAN-D4": -0.3, "CCSD(T)": 0.9}, {"member": "q = −2", "note": "[MoO₄]²⁻ + C₆H₆O₂ ⇌ [MoO₃(C₆H₄O₂)]²⁻ + H₂O.", "ωB97M-V": -0.5, "PBE0-D3(BJ)": -1.5, "r²SCAN-D4": -0.6}]}, {"quantity": "log₁₀ K of exchange, with no outer waters", "methods_and_checks": ["Single points in def2-TZVPD and SMD water, with any CCSD(T) in a local approximation (DLPNO) and near its basis limit, on B3LYP-D4's structures and vibrations of the lowest forms that a learned potential proposed, at 25 °C. Each species' form was chosen by ωB97M-V, allowing for outer waters, and so needn't be its lowest without them, or in another method. We found too few measured constants of this sort to check it. As a rough guide, this is the check of our binding constants. Against 553 binding constants that were measured, or follow from measured constants, ωB97M-V's values with no outer waters were 9.3 powers of ten off on average (185% of their mean size), with a mean error of +9.3.", "The local approximation can err more for a metal's oxo ions than for other species. On seven such reactions it was within 0.04 eV of canonical CCSD(T) for four, and off by 1.0, 2.2 and 2.3 powers of ten for the rest, the last being for HMnO₄'s pKa with no outer waters, which it puts at −2.0 against the canonical −4.3 (about 50% off)."], "members": [{"member": "q = 0", "note": "[MoO₂(OH)₂(H₂O)] + C₆H₆O₂ ⇌ [MoO₂(C₆H₅O₂)(OH)(H₂O)] + H₂O.", "ωB97M-V": 0.3, "PBE0-D3(BJ)": 0.1, "r²SCAN-D4": 0.9, "LC-ωPBE-D3(BJ)": 0.8}, {"member": "q = −1", "note": "[MoO₃(OH)]⁻ + C₆H₆O₂ ⇌ [MoO₂(C₆H₄O₂)(OH)(H₂O)]⁻.", "ωB97M-V": -0.4, "PBE0-D3(BJ)": -1.0, "r²SCAN-D4": 1.6, "LC-ωPBE-D3(BJ)": -0.8, "CCSD(T)": 0.3}, {"member": "q = −2", "note": "[MoO₄]²⁻ + C₆H₆O₂ ⇌ [MoO₃(C₆H₄O₂)]²⁻ + H₂O.", "ωB97M-V": 1.6, "PBE0-D3(BJ)": 1.9, "r²SCAN-D4": 3.3, "LC-ωPBE-D3(BJ)": 1.8}]}, {"quantity": "the product's shortest bond from the centre to that ligand, in Å", "methods_and_checks": ["B3LYP-D4 in C-PCM water, with no outer waters. Each species' form was chosen by ωB97M-V, allowing for outer waters, and so needn't be its lowest without them, or in another method."], "members": [{"member": "q = 0", "note": "In [MoO₂(C₆H₅O₂)(OH)(H₂O)].", "B3LYP-D4": 1.963}, {"member": "q = −1", "note": "In [MoO₂(C₆H₄O₂)(OH)(H₂O)]⁻.", "B3LYP-D4": 1.995}, {"member": "q = −2", "note": "In [MoO₃(C₆H₄O₂)]²⁻.", "B3LYP-D4": 2.066}]}]}